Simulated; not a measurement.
{"formula": "CaScIn", "space_group": "Pnma", "property": "plasma frequency and Fermi velocity", "method": {"name": "r²SCAN", "program": "The DFT code and BoltzTraP2 26.3.1", "known_error": "In our tests on 28 metals, its plasma frequencies missed the measured ones by 13% in the median and were mostly too high, most of all in the magnets Fe and FeSn, at 1.7 and 2.6 times the measured."}, "notes": ["BoltzTraP2 interpolated the bands from 1872 irreducible k-points. The sums over the Fermi surface are at 300 K, without spin–orbit coupling. The plasma frequency is Drude's, unscreened. All electrons are taken to have one mean free path λ, which isn't calculated. Correlations that make electrons heavier are left out."], "caution": "Some of these results are doubtful; see the notes after them.", "structure": {"cell": {"a": 7.728, "b": 4.977, "c": 8.757}, "sites": [["Ca", "4c", 0.0126, 0.25, 0.1952], ["Sc", "4c", 0.1611, 0.25, 0.5755], ["In", "4c", 0.2752, 0.25, 0.902]], "relaxed_in": "r²SCAN", "starting_structure": "a calculated one from the Alexandria database"}, "values": {"plasma_frequency_eV": 0.24, "rms_fermi_velocity_1e5_m_per_s": 2.14, "resistivity_times_mean_free_path_1e-16_ohm_m2": null, "lowest_plasma_frequency_eV": 0.16, "highest_plasma_frequency_eV": 0.28, "resistivity_times_mean_free_path_along_best_axis_1e-16_ohm_m2": null, "resistivity_times_mean_free_path_along_worst_axis_1e-16_ohm_m2": null}, "ground_state": {"method": "r²SCAN", "program": "dft", "energy_above_hull_meV_per_atom": 49, "magnetic_order": "none"}, "notes_on_the_results": {"notes": ["The plasma frequency is 0.28 eV along b, 0.25 along a and 0.16 along c, with a root mean square of 0.24. On their own k-mesh, these sums have 0.013 states per eV and atom at the Fermi level.", "The resistivity times λ is 1500 × 10⁻¹⁶ Ω m² along b, 1700 along a and 4500 along c, with a harmonic mean of 2000. A product of over 999 isn't given as a value, since it is only rough, and the k-mesh's noise can make it far too low.", "A plasma frequency under 0.2 eV may be mostly the k-mesh's noise.", "In this method it has few carriers, whose number rests on a slight overlap of the bands, so these figures are only rough.", "The remaining notes are on the crystal's structure and ground state.", "The ground state's bands, in r²SCAN, touch or overlap only slightly, and that functional can close a real gap."]}, "run_times": {"this_property": ["r²SCAN single point with band energies, 9 runs (12 atoms, 72 k-points): from 11 s (bands at 295 k-points) to 1.7 min (bands at 1,872 k-points) on 16 vCPUs, summing to 5.0 min.", "BoltzTraP2, band interpolation and Boltzmann transport, 5 runs (12 atoms): from 3 s (6 bands, 52 irreducible k-points) to 25 s (8 bands, 1,872 irreducible k-points) on 4 vCPUs (AMD EPYC), summing to 41 s.", "Together these used 83 vCPU-minutes."]}}